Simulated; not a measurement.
{"formula": "Cu2HgGeTeS3", "space_group": "Cm", "property": "surface energy and band edges", "of": {"face": "(1 1 -1)", "terminations": ["Hg, with S at 0.76 Å beneath it as cut", "S, with Cu at 0.39 Å beneath it as cut"]}, "method": {"name": "r²SCAN on a slab", "program": "dft"}, "notes": ["The cut breaks 5.7 Cu–S (2.29 to 2.32 Å) and 5.7 Hg–S (2.57 to 2.64 Å) bonds per nm², for the two new faces together.", "The slab's two sides differ, so its energy and stress are their means, and any pair of numbers is in the order of the terminations.", "The slab is bare and stoichiometric. A learned potential (PET-OMat) chose its cut.", "The values leave out spin–orbit coupling.", "The remaining notes are on the crystal's structure and ground state.", "r²SCAN puts Cu's and Ag's filled d levels too high, so such a compound's gap is typically 0.6 to 1.1 eV too narrow, and can close."], "caution": "Some of these results are doubtful; see the notes after them.", "values": {"mean_surface_energy_J_per_m2": null, "ionisation_energy_eV": null, "electron_affinity_eV": null}, "structure": {"cell": {"a": 8.054, "b": 8.013, "c": 6.686, "beta": 125.65}, "sites": [["Cu", "4b", 0, 0.223, 0], ["Hg", "2a", 0.4894, 0, 0.4715], ["Ge", "2a", 0.9614, 0, 0.4617], ["Te", "2a", 0.3535, 0, 0.764], ["S", "2a", 0.8818, 0, 0.7364], ["S", "4b", 0.3461, 0.2755, 0.2049]], "relaxed_in": "r²SCAN", "starting_structure": "a calculated one from the Open Quantum Materials Database", "slab": {"atoms": 40, "thickness_A": 25.0, "surface_cell": {"a": 5.68, "b": 6.75, "gamma": 113.9}}}, "ground_state": {"method": "r²SCAN", "program": "dft", "energy_above_hull_meV_per_atom": 73, "magnetic_order": "none"}, "notes_on_the_results": {"notes": ["As cut, the slab seems to have an electric field inside, from a polar cut or from charge that passes between its sides, and it wasn't relaxed. Another termination of this face needn't have one. Such a field tilts a slab's levels, and makes its energy depend on its thickness. So its figures are unreliable, and none is given as a value."], "on_the_method": {"known_error": "None applies, since it gives no value."}}, "run_times": {"this_property": ["The learned potential PET-OMat, first guess at the structure, which DFT may not use (8 atoms): 9 s on 4 vCPUs (AMD EPYC).", "The learned potential PET-OMat, screening and relaxations of candidate slabs, 4 runs (at most 128 atoms): from 58 s (1 face) to 4.6 min (13 faces) on 16 vCPUs, summing to 7.7 min.", "r²SCAN single point, 28 runs: from 19 s (16 atoms, 105 k-points) to 5.2 min (80 atoms, 48 k-points, cell with vacuum) on 16 vCPUs (AMD EPYC), summing to 36 min.", "r²SCAN single point, 4 runs (8 atoms): from 22 s (225 k-points) to 33 s (175 k-points) on 4 vCPUs (AMD EPYC), summing to 1.8 min.", "r²SCAN relaxation in a fixed cell, 4 runs (12 k-points, cell with vacuum): from 77 s (48 atoms, 6 steps) to 4.2 min (80 atoms, 7 steps) on 16 vCPUs (AMD EPYC), summing to 8.9 min.", "r²SCAN single point with band energies, 2 runs (15 k-points, bands at 17 k-points, cell with vacuum): 2.3 min (64 atoms) and 4.2 min (80 atoms) on 16 vCPUs (AMD EPYC).", "r²SCAN single point with band energies, 2 runs (8 atoms, bands at 1 k-point): 12 s (80 k-points) and 12 s (5×5×5 k-mesh) on 4 vCPUs (AMD EPYC).", "HSE06 single point with band energies, 2 runs (8 atoms, 80 k-points): 27 s (bands at 2 k-points) and 53 s (bands at 5 k-points) on 16 vCPUs (AMD EPYC).", "HSE06 single point (8 atoms, 80 k-points): 52 s on 16 vCPUs (AMD EPYC).", "HSE06 single point, 2 runs (48 atoms, 6 k-points, cell with vacuum): 2.9 to 3.0 min each on 16 vCPUs (AMD EPYC).", "Together these used 18 vCPU-hours.", "These runs were for 7 cuts of its faces together."]}}